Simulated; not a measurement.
{"formula": "Mg(HSeO3)2", "space_group": "P2_1/c", "property": "lattice thermal conductivity", "of": {"temperature_K": 600}, "method": {"name": "the phonons' Boltzmann equation with three-phonon, four-phonon and isotope scattering, and wave-like tunnelling between branches, on forces from r²SCAN", "program": "The DFT code, phono3py 4.13 and FourPhonon 1.3, with our own scripts for the force constants", "known_error": "In our tests near 300 K, some in PBEsol, crystals that were too anharmonic for this method or had imaginary modes came out at 0.3 to 4 times the measured value."}, "notes": ["An element's sites are numbered in the order in which the structure lists them.", "Wavevectors q are in the reciprocal axes of the conventional cell.", "The remaining notes are on the crystal's structure and ground state.", "The gap in r²SCAN is typically 20 to 30% too narrow, by our tests."], "caution": "Some of these results are doubtful; see the notes after them.", "values": {"conductivity_W_per_m_K": null}, "structure": {"cell": {"a": 5.575, "b": 5.259, "c": 10.552, "beta": 120.9}, "sites": [["Mg", "2a", 0, 0, 0], ["H", "4e", 0.2968, 0.0394, 0.5273], ["Se", "4e", 0.3226, 0.6824, 0.3348], ["O", "4e", 0.1745, 0.5753, 0.7202], ["O", "4e", 0.2572, 0.7527, 0.9714], ["O", "4e", 0.3141, 0.2165, 0.5677]], "relaxed_in": "r²SCAN", "starting_structure": "a calculated one from the Materials Project"}, "ground_state": {"method": "r²SCAN", "program": "dft", "energy_above_hull_meV_per_atom": 0, "magnetic_order": "none"}, "notes_on_the_results": {"notes": ["The conductivity isn't settled, since the calculation gives its phonons a mean width of 11.2% of their frequencies, which is too wide for the method, whose limit is 8%. That width may be the method's error, since the crystal has stiff bonds, with phonons up to 3041 cm⁻¹, and where such bonds swing, as in a molecular ion, this method can overstate four-phonon scattering. Without four-phonon scattering, whose calculated rates are unsure once they are so high, the mean width would be 4.4%. The fitted force constants give no imaginary phonon.", "The solution itself came to 1.79 W/(m K), as a mean over directions. That and the figures below may be far off, and count as no values. In our tests, crystals that were too anharmonic mostly came out at 0.4 to 0.9 times their measured conductivities, but CuI at 4 times. The force constants were fitted to the forces in 70 randomly displaced supercells, with Born charges found by perturbation theory with r²SCAN.", "By direction, the solution came to 1.82 W/(m K) along a, 1.68 along b and 1.88 along c.", "The heat capacity is 2.84 MJ/(m³ K). In displacements as large as classical thermal motion's, the cubic forces are 25% of the harmonic ones. The strongest bonds set that figure, which says little of a loosely held atom. Over all the modes, most of which carry little heat, the phonons' widths are on average 11.2% of their frequencies, and would be 4.4% without four-phonon scattering. Four-phonon collisions make 37% of the scattering of those that carry the heat.", "Half of the heat is carried by phonons below 52 cm⁻¹, and nine tenths below 243, in a spectrum that reaches 3041 and whose widest gap runs from 1287 to 2869. Half is carried by free paths of over 8.3 nm, in modes that hold 0.73% of the heat capacity. Half is carried by phonons that are faster than 2.6 km/s, and half by those that live longer than 2.9 ps. These medians follow whichever modes still carry the heat, so more scattering can raise them.", "By frequency, in steps of 50 cm⁻¹ from zero, the shares of the heat are 45, 33, 7, 3, 3, 1, 3 and 2%, with 4% above 400. By branch, counted from the lowest at each wavevector, the first 6 carry 24, 25, 18, 5, 2 and 2%, and the other 60 together 24%.", "These are the 8 modes with the largest shares of the heat on this mesh of 315 wavevectors, each with its number of equivalent wavevectors, its frequency, speed and lifetime, and their joint share: branch 3 at q = (0, 0, 1/5), ×2, 32 cm⁻¹, 4.4 km/s, 8.6 ps, 2.7%; branch 3 at q = (1/7, 0, −1/5), ×2, 45 cm⁻¹, 4.6 km/s, 6.2 ps, 2.6%; branch 2 at q = (0, 1/9, 1/5), ×4, 29 cm⁻¹, 2.8 km/s, 11 ps, 2.5%; branch 1 at q = (0, 0, 1/5), ×2, 23 cm⁻¹, 3.1 km/s, 14 ps, 2.2%; branch 2 at q = (1/7, 0, −1/5), ×2, 28 cm⁻¹, 3.3 km/s, 10 ps, 2.1%; branch 2 at q = (0, 1/9, 0), ×2, 24 cm⁻¹, 3.4 km/s, 11 ps, 2.0%; branch 2 at q = (0, 0, 1/5), ×2, 25 cm⁻¹, 3.3 km/s, 12 ps, 2.0%; branch 2 at q = (1/7, 1/9, −1/5), ×4, 37 cm⁻¹, 3.0 km/s, 7.0 ps, 2.0%. The modes nearest Γ also stand for the longer waves that the mesh misses, so their shares, and those of the lowest frequencies, depend on the mesh. The four-phonon rates are sampled at random, so the lifetime and share of a mode that is scattered mostly that way can be far off.", "It would be 40% higher without four-phonon scattering, the same with one isotope of each element, and the same by relaxation times, which treat every collision as resisting the flow. Tunnelling between modes gives 42% of it, or 0.75 W/(m K), which is left out of the shares of the heat above. Our own correction for the longest sound waves, which phono3py's mesh samples poorly, gives 9% of the conductivity. In grains of 100 nm, whose walls scatter every phonon, it is 1.66 W/(m K), or 93% as much. That includes 0.75 W/(m K) of tunnelling, which was calculated again with the walls' scattering added to the modes' widths. Of the heat in those grains, tunnelling aside, half is carried below 57 cm⁻¹ and nine tenths below 281, and the lowest three branches carry 62%. With tunnelling, the conductivity within such a grain is 1.67 W/(m K) along a, 1.58 along b and 1.73 along c. Tunnelling isn't calculated again for the mean values without four-phonon scattering and with one isotope of each element, but is held at 0.75 W/(m K).", "By the fitted force constants, the lowest optical mode at Γ is 76 cm⁻¹, with 65% of its kinetic energy on O (36% on O1 and 23% on O3) and 35% on Se; and the lowest mode of the waves that double the cell, at q = (0, 1/2, 0), is 53 cm⁻¹, moving the atoms mostly along a, with 55% of its kinetic energy on Se and 38% on O (14% on O3 and 13% on O1). A mode can be low because its atoms are heavy, so these shares needn't show which atom is held most loosely.", "At 600 K its phonons are strongly damped. Heat then also shifts their frequencies, which is left out, and can change the value by a third or more. The widths and the four-phonon share may be too high, and the conductivity too low, since the crystal has stiff bonds, with phonons up to 3041 cm⁻¹, and where such bonds swing, as in a molecular ion, this method can overstate four-phonon scattering. Hydrogen's zero-point motion is large, and its effect on the force constants is left out. In our test, r²SCAN gave LiH 1.5 times its measured conductivity, and NaH 3 times a pressed pellet's.", "A separate calculation of its harmonic spectrum, by frozen waves, found no imaginary mode at its own wavevectors."]}, "run_times": {"this_property": ["Drawing of randomly displaced supercells: 2 s on 4 vCPUs (AMD EPYC).", "r²SCAN single point, 62 runs: from 7 s (110 atoms, 2 k-points) to 20 s (110 atoms, 2×2×2 k-mesh) on 16 vCPUs (AMD EPYC), summing to 11 min.", "r²SCAN single point, 12 runs (66 atoms, 4 k-points): 15 to 18 s each on 4 vCPUs (AMD EPYC), summing to 3.4 min.", "r²SCAN DFPT permittivity and Born charges with their ground state (22 atoms, 36 k-points, further k-points of its own for the field's response): 14 s on 16 vCPUs (AMD EPYC).", "phono3py and FourPhonon, phonon Boltzmann transport with three-phonon scattering and randomly sampled four-phonon processes, after a fit of force constants to given forces (22 atoms, 315 three-phonon q-points): 6.8 min on 16 vCPUs (AMD EPYC).", "Together these used 5.1 vCPU-hours."]}}